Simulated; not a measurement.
{"material": "GaN with Li on 4.17% of the cation sites and Ta on 4.17% of the cation sites, stress-free", "series": ["GaN with 2 Li on cation sites and 2 X on cation sites, in a cell of 48 formula units, stress-free: the element X changes", "GaN with n Li on cation sites and n Ta on cation sites, in a cell of 48 formula units, stress-free: the number n changes"], "method": "Plane-wave PAW DFT in our DFT code, with static nuclei, in a neutral periodic cell of 48 formula units, Ga44Li2Ta2N48. Structures were searched with the learned potential PET-MAD, which also proposed the steps, and relaxed on r²SCAN+rVV10's forces at the k-point (¼, ¼, ¼). Values in r²SCAN, PBEsol and LDA are each relaxed again in that functional, on its own lattice, and HSE06's are single points on the r²SCAN+rVV10 structures. Energies, gaps and charges are taken on four k-points that include Γ, after a search for lower electronic states, which also tries spin in the main method, and in the others if the gap is narrow. A gap is between the last filled and the first empty level there, a defect's included. The smooth cutoff is centred at 570 eV, or 510 eV in HSE06. The cell's size and c/a are free, and it keeps its hexagonal or cubic shape. The cations are in one fixed quasi-random arrangement. Coordinations are Hoppe's effective ones, with their weighted bond lengths. The layered structure is the wurtzite's own cell, relaxed with each column's mean buckling held at zero, so it needn't be a minimum. Rock salt and zinc blende have a quasi-random arrangement of their own. Two cells' levels are lined up by the mean electrostatic potential at their N atoms. There is no vibrational, surface or interface energy.", "known_errors": ["The checks against measurements give mean differences, for r²SCAN+rVV10 unless another method is named. Our marks were set beforehand. A value's is in brackets, and changes between compositions or stresses have to be within 50% of their size, with 80% going the right way.", "The lattice constant a, against AlScN and GaScN films: 0.8% off on 13 values (mark 1%); the changes are 31% off; 9 of 9 go the right way. This met our marks.", "The ratio c/a, against AlScN, AlBN, GaScN and ZnMgO films: 0.9% off on 20 values (mark 1.5%); the changes are 33% off; 12 of 12 go the right way. This met our marks.", "The HSE06 gap, against AlScN, AlBN, AlYN and ZnMgO films: 12% off on 13 values (mark 10%); the changes are 39% off; 7 of 8 go the right way. This missed our marks.", "The dopant's share past which rock salt is lower than wurtzite, against where it first appears in films: 33% off on 4 values (mark 25%). This missed our marks. It's 49% against 35 to 40% in AlScN, 37% against 58% in ZnMgO, and 19% against 30% in AlCrN.", "Other dopants weren't checked, nor the effects of vacancies or strain.", "VASP's r²SCAN+rVV10 differs by 1% on 7 energies (of 339 meV per formula unit on average).", "In undoped crystals, on 33 energies (of 350 meV per formula unit on average), the differences from the RPA are 3% for r²SCAN+rVV10, 5% for r²SCAN, 9% for PBEsol, 6% for LDA and 4% for HSE06.", "A doped cell's stress-free phases are searched twice, the second time harder. So a lower form may remain.", "Another quasi-random arrangement of the dopants changed 36 energies between phases by 5% on average, and 27 meV per formula unit at most."], "energy_over_the_wurtzite_phase_meV_per_formula_unit": {"layered hexagonal (held flat)": {"r²SCAN+rVV10": 384.6, "r²SCAN": 391.0, "PBEsol": 364.7, "LDA": 377.6, "HSE06": 385.5, "methods_agree_on_the_sign": "yes"}, "rock salt": {"r²SCAN+rVV10": 736.8, "r²SCAN": 791.5, "PBEsol": 704.7, "LDA": 717.9, "HSE06": 796.6, "methods_agree_on_the_sign": "yes"}, "zinc blende": {"r²SCAN+rVV10": 45.7, "r²SCAN": 46.0, "PBEsol": 41.8, "LDA": 42.0, "HSE06": 51.9, "methods_agree_on_the_sign": "yes"}}, "lowest_of_these": {"r²SCAN+rVV10": "wurtzite", "r²SCAN": "wurtzite", "PBEsol": "wurtzite", "LDA": "wurtzite", "HSE06": "wurtzite"}, "changes": {"from": "GaN, stress-free", "the layered hexagonal (held flat) phase's energy over the wurtzite phase's, in meV per formula unit": {"r²SCAN+rVV10": -105.6, "r²SCAN": -104.4, "PBEsol": -103.4, "LDA": -109.4, "HSE06": -104.2, "methods_agree_on_the_sign": "yes"}, "the rock salt phase's energy over the wurtzite phase's, in meV per formula unit": {"r²SCAN+rVV10": -154.5, "r²SCAN": -155.6, "PBEsol": -155.8, "LDA": -162.7, "HSE06": -158.5, "methods_agree_on_the_sign": "yes"}, "the zinc blende phase's energy over the wurtzite phase's, in meV per formula unit": {"r²SCAN+rVV10": 32.0, "r²SCAN": 32.0, "PBEsol": 30.2, "LDA": 31.2, "HSE06": 33.0, "methods_agree_on_the_sign": "yes"}, "the wurtzite phase's gap, in eV": {"r²SCAN+rVV10": -0.23, "r²SCAN": -0.23, "PBEsol": -0.22, "LDA": -0.24, "HSE06": -0.24, "methods_agree_on_the_sign": "yes"}, "the wurtzite phase's last filled and first empty levels, in eV": {"HSE06": [0.25, 0.01]}}, "phases": {"wurtzite": {"search": "PET-MAD relaxed 51 starts, of which 51 kept this phase, and r²SCAN+rVV10 refined 2.", "r²SCAN+rVV10": {"a_A": 3.193, "c_A": 5.178, "c_over_a": 1.622, "mean_u": 0.3777, "least_and_most_buckling_of_a_column_A": [0.58, 0.66], "volume_per_cation_site_A3": 22.85, "by_element": {"Ga": {"coordination": 3.9, "bond_A": 1.943, "bader_charge_e": 1.67}, "Li": {"coordination": 3.9, "bond_A": 2.036, "bader_charge_e": 0.88}, "Ta": {"coordination": 4.0, "bond_A": 1.944, "bader_charge_e": 2.52}, "N": {"coordination": 4.0, "bond_A": 1.948, "bader_charge_e": -1.67}}}, "r²SCAN": {"a_A": 3.2, "c_A": 5.19}, "PBEsol": {"a_A": 3.198, "c_A": 5.189}, "LDA": {"a_A": 3.168, "c_A": 5.143}, "gap_eV": {"r²SCAN+rVV10": 2.14, "r²SCAN": 2.13, "PBEsol": 1.67, "LDA": 1.89, "HSE06": 3.02}}, "layered hexagonal (held flat)": {"r²SCAN+rVV10": {"a_A": 3.312, "c_A": 4.699, "c_over_a": 1.419, "mean_u": 0.5, "least_and_most_buckling_of_a_column_A": [0.0, 0.0], "volume_per_cation_site_A3": 22.32, "by_element": {"Ga": {"coordination": 3.6, "bond_A": 1.941, "bader_charge_e": 1.7}, "Li": {"coordination": 3.6, "bond_A": 2.029, "bader_charge_e": 0.88}, "Ta": {"coordination": 4.1, "bond_A": 1.977, "bader_charge_e": 2.57}, "N": {"coordination": 3.6, "bond_A": 1.946, "bader_charge_e": -1.7}}}, "r²SCAN": {"a_A": 3.313, "c_A": 4.738}, "PBEsol": {"a_A": 3.318, "c_A": 4.712}, "LDA": {"a_A": 3.289, "c_A": 4.664}, "gap_eV": {"r²SCAN+rVV10": 1.74, "r²SCAN": 1.7, "PBEsol": 1.27, "LDA": 1.51, "HSE06": 2.56}, "last_filled_and_first_empty_levels'_shifts_from_the_wurtzite_phase_eV": {"HSE06": [0.46, 0.0]}}, "rock salt": {"search": "PET-MAD relaxed 51 starts, of which 51 kept this phase, and r²SCAN+rVV10 refined 2.", "r²SCAN+rVV10": {"a_A": 4.226, "volume_per_cation_site_A3": 18.87, "by_element": {"Ga": {"coordination": 5.9, "bond_A": 2.102, "bader_charge_e": 1.75}, "Ta": {"coordination": 5.7, "bond_A": 2.083, "bader_charge_e": 2.67}, "Li": {"coordination": 5.9, "bond_A": 2.216, "bader_charge_e": 0.89}, "N": {"coordination": 5.9, "bond_A": 2.106, "bader_charge_e": -1.76}}}, "r²SCAN": {"a_A": 4.235}, "PBEsol": {"a_A": 4.236}, "LDA": {"a_A": 4.198}, "gap_eV": {"r²SCAN+rVV10": 1.3, "r²SCAN": 1.29, "PBEsol": 0.72, "LDA": 0.75, "HSE06": 2.07}, "last_filled_and_first_empty_levels'_shifts_from_the_wurtzite_phase_eV": {"HSE06": [-0.07, -1.02]}}, "zinc blende": {"search": "PET-MAD relaxed 51 starts, of which 51 kept this phase, and r²SCAN+rVV10 refined 2.", "r²SCAN+rVV10": {"a_A": 4.507, "volume_per_cation_site_A3": 22.89, "by_element": {"Ga": {"coordination": 3.9, "bond_A": 1.944, "bader_charge_e": 1.65}, "Ta": {"coordination": 4.0, "bond_A": 1.941, "bader_charge_e": 2.5}, "Li": {"coordination": 3.8, "bond_A": 2.009, "bader_charge_e": 0.87}, "N": {"coordination": 3.9, "bond_A": 1.948, "bader_charge_e": -1.65}}}, "r²SCAN": {"a_A": 4.517}, "PBEsol": {"a_A": 4.516}, "LDA": {"a_A": 4.474}, "gap_eV": {"r²SCAN+rVV10": 0.87, "r²SCAN": 0.87, "PBEsol": 0.49, "LDA": 0.66, "HSE06": 1.7}, "last_filled_and_first_empty_levels'_shifts_from_the_wurtzite_phase_eV": {"HSE06": [1.06, -0.26]}}}, "r²SCAN+rVV10_structure_of_the_wurtzite_phase": {"cell_A": [[9.578, 0.0, 0.0], [0.0, 11.06, 0.0], [0.0, 0.0, 10.356]], "fractional_positions": {"Ga": "0.0009 0.0007 0.9997; 0.1678 0.2489 0.9982; 0.0008 0.1664 0.2502; 0.1644 0.4136 0.2458; 0.0044 0.9993 0.5007; 0.1690 0.2409 0.5020; 0.0000 0.1666 0.7499; 0.1650 0.4137 0.7515; 0.9997 0.4996 0.9989; 0.1658 0.7515 0.9987; 0.0056 0.6652 0.2531; 0.1673 0.9188 0.2544; 0.9944 0.5000 0.5049; 0.1620 0.7578 0.5032; 0.0001 0.6660 0.7499; 0.1695 0.9200 0.7492; 0.3328 0.0010 0.9976; 0.4996 0.2512 0.9962; 0.3330 0.1663 0.2527; 0.4980 0.4101 0.2457; 0.4983 0.2394 0.5059; 0.3372 0.1638 0.7474; 0.3360 0.4981 0.9982; 0.4985 0.7518 0.9927; 0.3278 0.6672 0.2468; 0.4979 0.9248 0.2551; 0.4983 0.7605 0.5045; 0.3324 0.6697 0.7507; 0.4969 0.9213 0.7480; 0.6665 0.0009 0.9992; 0.8329 0.2486 0.9987; 0.6667 0.1664 0.2505; 0.8381 0.4119 0.2516; 0.6648 0.9997 0.5015; 0.8334 0.2469 0.5021; 0.6631 0.1681 0.7487; 0.8303 0.4160 0.7500; 0.6638 0.4964 0.9898; 0.8354 0.7520 0.9937; 0.8350 0.9241 0.2535; 0.6715 0.4951 0.5088; 0.8379 0.7546 0.5035; 0.6674 0.6649 0.7488; 0.8339 0.9192 0.7497", "Li": "0.3329 0.0015 0.5007; 0.5036 0.4130 0.7517", "Ta": "0.3328 0.4991 0.4978; 0.6669 0.6673 0.2480", "N": "0.0003 0.0008 0.1878; 0.1656 0.2498 0.1869; 0.9996 0.1666 0.4382; 0.1628 0.4179 0.4381; 0.0001 0.0007 0.6893; 0.1666 0.2499 0.6892; 0.0000 0.1669 0.9385; 0.1668 0.4174 0.9394; 0.9995 0.5005 0.1888; 0.1658 0.7504 0.1878; 0.9988 0.6646 0.4403; 0.1602 0.9138 0.4362; 0.0001 0.4990 0.6911; 0.1652 0.7506 0.6903; 0.9998 0.6662 0.9393; 0.1651 0.9161 0.9402; 0.3325 0.9999 0.1869; 0.5012 0.2473 0.1874; 0.3331 0.1763 0.4340; 0.5042 0.4179 0.4375; 0.3322 0.9989 0.6961; 0.5001 0.2445 0.6874; 0.3330 0.1672 0.9393; 0.4988 0.4168 0.9478; 0.3323 0.5001 0.1931; 0.4983 0.7492 0.1880; 0.3333 0.6682 0.4384; 0.5081 0.9145 0.4357; 0.3228 0.5058 0.6795; 0.5006 0.7498 0.6901; 0.3323 0.6663 0.9391; 0.5010 0.9167 0.9398; 0.6675 0.9997 0.1877; 0.8336 0.2493 0.1880; 0.6684 0.1661 0.4376; 0.8339 0.4144 0.4383; 0.6682 0.9990 0.6896; 0.8337 0.2497 0.6894; 0.6671 0.1662 0.9385; 0.8339 0.4161 0.9400; 0.6686 0.5001 0.1911; 0.8351 0.7508 0.1893; 0.6676 0.6655 0.4352; 0.8340 0.9177 0.4397; 0.6738 0.5042 0.6888; 0.8343 0.7517 0.6900; 0.6674 0.6671 0.9418; 0.8338 0.9173 0.9393"}}, "run_times": ["one phase's search with PET-MAD, and its r²SCAN+rVV10 relaxations in our DFT code, 6 runs (96 atoms): 95 to 228 s each on 8 vCPUs (AMD EPYC, AMD EPYC 9755, Intel Xeon).", "one route's r²SCAN+rVV10 relaxations and elastic bands in our DFT code, with starts and steps from PET-MAD (96 atoms): 1,013 s on 8 vCPUs (AMD EPYC 9755).", "r²SCAN+rVV10 single points in our DFT code, with a search for lower electronic states and Bader charges (96 atoms): 1,064 s on 8 vCPUs (AMD EPYC 9755).", "the phases, bands and saddle relaxed again in r²SCAN, in our DFT code, with steps from PET-MAD (96 atoms): 803 s on 8 vCPUs (AMD EPYC 9755).", "r²SCAN single points in our DFT code, with a search for lower electronic states (96 atoms): 381 s on 8 vCPUs (AMD EPYC 9755).", "the phases, bands and saddle relaxed again in PBEsol, in our DFT code, with steps from PET-MAD (96 atoms): 403 s on 8 vCPUs (AMD EPYC 9755).", "PBEsol single points in our DFT code, with a search for lower electronic states (96 atoms): 272 s on 8 vCPUs (AMD EPYC 9755).", "the phases, bands and saddle relaxed again in LDA, in our DFT code, with steps from PET-MAD (96 atoms): 553 s on 8 vCPUs (AMD EPYC 9755).", "LDA single points in our DFT code, with a search for lower electronic states (96 atoms): 278 s on 8 vCPUs (AMD EPYC 9755).", "HSE06 single points in our DFT code, with a search for lower electronic states (96 atoms): 78 s on one H100."]}